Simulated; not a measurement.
{"subject": "A step of wet etching: the Si–F bond of Si(SiH₃)₃–F, attacked in water by H₃O⁺ (hydrolysis), with 6 further water molecules", "context": "The cluster is a free molecule that stands for one site of silicon after a halogen's etch, with no lattice to hold it. The etchant is met in acid baths. Clusters and etchants are crossed systematically, so this needn't be a workable etch, and one step's rate isn't a film's etch rate.", "cluster_smiles": "[SiH3][Si:1]([SiH3])([SiH3])[F:2]", "etchant_smiles": "[OH3+:3]", "numbered_atoms": "1 is the centre, 2 leaves it, and 3 or an atom like it attacks. Protons on N, O, S and halogens are free to move, so the names are of the starting forms.", "total_charge": 1, "method": {"search": "A learned potential (OrbMol-v2), with a correction for the solvent that we fitted to DFT, searched at random for the complexes, intermediates and saddles, with protons passing directly or by way of the other molecules. It kept only paths on which the named etchant breaks the named bond, though a water may bind the centre too, and which leave the cluster's other bonds whole. So an attack by another of the molecules, on another bond or on a capping group may be faster. Most of that search ran on a quicker network that we taught to copy the potential, which then refined the lowest. All structures are closed shells, so no path by way of radicals, or of the solid's own electrons and holes, was searched.", "structures_and_vibrations": "B3LYP-D4 in PySCF, in a C-PCM continuum of water with SMD's radii (but at least 2 Å for metals), then converged the lowest candidates, followed each saddle downhill to both its ends by relaxations in short steps, and gave the vibrations, by differences of its forces. Its basis is def2-SVP on H to F, and def2-TZVP on heavier atoms without the main groups' f functions, with diffuse functions on N, chalcogens and halogens. Every structure, vibration and energy here is from DFT or beyond. ", "energies": "Final energies are single points by PySCF, in the def2-TZVPD basis with density fitting, in SMD's continuum of water at 25 °C, with SMD18's radii for Br and I and at least 2 Å for each metal. Elements past Kr have def2's scalar-relativistic core potentials, and there is no other relativity, no spin–orbit coupling and no counterpoise correction. The second continuum is C-PCM, with 1.2 times the van der Waals radii (1.32 Å for H, and at least 2.4 Å for metals) and no surface tensions. The values in a vacuum are on the same structures. There most ions with two or more negative charges don't bind their last electrons, which only the basis holds in. CCSD(T) is a composite estimate of its basis limit in a vacuum, with ωB97M-V's solvation energy added: Hartree–Fock in quadruple zeta, MP2's correlation extrapolated from triple and quadruple zeta (both by PySCF), and Psi4's DLPNO-CCSD(T) less its local MP2 in triple zeta, with its normal cut-offs, but for a tight one on pairs and looser ones on triples. The bases are jun-cc-pV(n+d)Z for H, B to F and Al to Cl, cc-pwCVnZ for the d block, and aug-cc-pwCVnZ less its highest diffuse shell for the heavier p block, with core potentials from Cu on. The d block's outer cores and the heavier p block's d shells are correlated, and other cores are frozen. On 14 small reactions of ours, the local approximation was 0.014 eV (0.6% of their mean size) from canonical CCSD(T) on average, and at most 0.04 eV (3%), and bound every complex a little too weakly.", "charges_and_bond_orders": "Charges, Wiberg's bond orders (both in intrinsic atomic orbitals) and frontier levels are ωB97M-V's in SMD. Atoms are numbered by their lines in that point's own structure, and angles are in degrees.", "free_energies": "A free energy adds to each method's energy the zero-point and thermal terms of a rigid rotor and harmonic oscillator, with Grimme's free-rotor entropy for soft modes, at 1 mol/L. Each state is the lowest arrangement that was found for it, with no symmetry number or entropy of conformers, so values are for one bond. Changes of conformer and of hydrogen bonds, the moves of protons away from an intermediate's centre or within the reactants' and products' complexes, and a metal's uptake of water are all taken to be fast.", "barriers_and_rates": "The barrier is the largest rise in free energy along the path, from the separate reactants, their complex, or any intermediate that is reached before that rise's top. B3LYP-D4, with estimated thermal terms, judges which minima off the path are so reached. But where such a minimum seemed deep enough to raise the barrier, and its way in lay within about 30 kJ/mol of that top, ωB97M-V at 25 °C settles it for all methods. Every method's barrier is along the path that is lowest by ωB97M-V, which needn't be its own lowest. Rates are Eyring's, with no tunnelling or recrossing. The continuum is that of pure water at 25 °C at every temperature, which is a rough stand-in for a hot or concentrated bath, and its own entropy is counted in the energy. Bringing molecules together costs a gas's entropy here, so a barrier from the separate reactants probably grows too fast with temperature, by roughly 15 kJ/mol in 100 K, and these rates give no reliable activation energy."}, "known_errors": "These calculations missed their check against measurements, in every method. On 31 measured rates of molecules in water, ωB97M-V's barriers are 13 kJ/mol (17%) off on average, which is over a hundredfold in rate. It orders 49 of 53 clearly different pairs of molecules' rates rightly, but its differences are about as far off as the measured ones are large. Against 19 etch rates of Si, Ge and their compounds, each taken as one site's barrier, it's 27 kJ/mol (30%) off, and orders only 16 of 21 clear pairs rightly, so it doesn't predict selectivities. Its 22 activation energies are 30 kJ/mol (51%) too low on average. No molecule tested an oxidation, fluoride's attack on Si, or any bond of Si or Ge but Si–O, and nothing tested HfO₂, ZrO₂, a low-k film or any III–V compound but AlN. H₃O⁺ has to stay beside the bond, and one of its own few waters attacks, so its barrier is probably higher than in a bath. Water's own path also runs in such a bath, so a barrier above water's doesn't mean that this etchant slows the step. In our own tests, three new searches in place of the one, with an earlier and less thorough way of following them up, moved 102 barriers by 4 kJ/mol (6%) on average, 13 of them by over 10, and by at most 26. Converging and vibrating the structures again in a triple-zeta basis on every atom moved 21 smaller cases' barriers by 1.2 kJ/mol (1.4%) on average, and by at most 4. The forces leave out the grid's response. Adding it, on a finer grid, moved 34 structures' free energies by 0.3 kJ/mol on average (0.4% of a typical barrier), and by at most 3.", "separate_reactants": {"about": "The zero of every level is the cluster alone at 1 mol/L, and the etchant together with its waters at 1 mol/L, each in the continuum. The etchant's waters are arranged as in a further search, for forms with fewer hydrogen bonds, whose softer vibrations lower the free energy. ", "cluster": {"centre": "Si2", "centre's_charge": 0.55, "centre's_neighbours": [{"atoms": "Si2–F1", "group": "F, which leaves", "length_ang": 1.655, "bond_order": 0.59, "charge": -0.59, "hydrogen_bonds_accepted": 0}, {"atoms": "Si2–Si3", "group": "SiH₃", "length_ang": 2.353, "bond_order": 0.97, "charge": 0.38, "angle_from_the_leaving_atom": 108}, {"atoms": "Si2–Si4", "group": "SiH₃", "length_ang": 2.353, "bond_order": 0.97, "charge": 0.38, "angle_from_the_leaving_atom": 108}, {"atoms": "Si2–Si5", "group": "SiH₃", "length_ang": 2.353, "bond_order": 0.97, "charge": 0.38, "angle_from_the_leaving_atom": 108}], "highest_filled_eV": -9.659, "lowest_empty_eV": 0.557}, "etchant_with_its_waters": {"molecules": "H₃O⁺ + 6 H₂O", "highest_filled_eV": -11.662, "imaginary_modes_counted_as_real_per_cm": ["61i", "9i"]}}, "mechanism": "direct: no adduct of the new group was found to lie on the path", "lowest_path_found": [{"point": "the reactants' complex", "molecules": "Si₄H₉F + H₃O⁺ + 6 H₂O", "energy_without_thermal_terms_by_ωB97M-V_kJ_per_mol": -45.7, "centre": "Si2", "centre's_charge": 0.54, "centre's_neighbours": [{"atoms": "Si2–F5", "group": "F, which leaves", "length_ang": 1.672, "bond_order": 0.55, "charge": -0.61, "hydrogen_bonds_accepted": 0}, {"atoms": "Si2–Si1", "group": "SiH₃", "length_ang": 2.353, "bond_order": 0.97, "charge": 0.39, "angle_from_the_leaving_atom": 105}, {"atoms": "Si2–Si3", "group": "SiH₃", "length_ang": 2.356, "bond_order": 0.97, "charge": 0.38, "angle_from_the_leaving_atom": 104}, {"atoms": "Si2–Si4", "group": "SiH₃", "length_ang": 2.355, "bond_order": 0.97, "charge": 0.39, "angle_from_the_leaving_atom": 105}]}, {"point": "saddle 1", "what": "Between the two ends of its descents, Si2–O7 forms, Si2–F5 breaks, H25 moves from O7 to O9 and H36 moves from O11 to F5.", "unstable_mode_per_cm": "424i", "that_mode_mostly_changes": ["O7–H25", "O9–H25"], "free_energy_at_25_C_kJ_per_mol": {"ωB97M-V": 62.8, "PBE0-D3(BJ)": 64.3, "r²SCAN-D4": 60.8, "LC-ωPBE-D3(BJ)": 59.9, "ωB97M-V in C-PCM": 80.1}, "energy_without_thermal_terms_by_ωB97M-V_kJ_per_mol": -1.2, "centre": "Si2", "centre's_charge": 0.51, "centre's_neighbours": [{"atoms": "Si2–F5", "group": "F, which leaves", "length_ang": 2.007, "bond_order": 0.27, "charge": -0.64, "hydrogen_bonds_accepted": 1}, {"atoms": "Si2–Si1", "group": "SiH₃", "length_ang": 2.349, "bond_order": 0.97, "charge": 0.39, "angle_from_the_leaving_atom": 84}, {"atoms": "Si2–Si3", "group": "SiH₃", "length_ang": 2.345, "bond_order": 0.97, "charge": 0.4, "angle_from_the_leaving_atom": 84}, {"atoms": "Si2–Si4", "group": "SiH₃", "length_ang": 2.35, "bond_order": 0.96, "charge": 0.38, "angle_from_the_leaving_atom": 84}, {"atoms": "Si2–O7", "group": "OH", "length_ang": 1.857, "bond_order": 0.48, "charge": -0.81, "hydrogen_bonds_accepted": 1, "angle_from_the_leaving_atom": 177}], "other_changing_bonds": [{"atoms": "F5–H36", "length_ang": 1.457, "bond_order": 0.18}, {"atoms": "O7–H25", "length_ang": 1.273, "bond_order": 0.36}, {"atoms": "O9–H25", "length_ang": 1.153, "bond_order": 0.47}, {"atoms": "O11–H36", "length_ang": 1.026, "bond_order": 0.65}], "other_imaginary_modes_counted_as_real_per_cm": ["8i"]}, {"point": "the products' complex", "molecules": "Si₄H₁₀O + HF + H₃O⁺ + 5 H₂O", "energy_without_thermal_terms_by_ωB97M-V_kJ_per_mol": -22.3, "centre": "Si2", "centre's_charge": 0.47, "centre's_neighbours": [{"atoms": "Si2–F5", "group": "FH, which leaves", "length_ang": 6.339, "bond_order": 0, "charge": -0.58, "hydrogen_bonds_accepted": 1}, {"atoms": "Si2–Si1", "group": "SiH₃", "length_ang": 2.353, "bond_order": 0.96, "charge": 0.38}, {"atoms": "Si2–Si3", "group": "SiH₃", "length_ang": 2.348, "bond_order": 0.98, "charge": 0.4}, {"atoms": "Si2–Si4", "group": "SiH₃", "length_ang": 2.355, "bond_order": 0.96, "charge": 0.37}, {"atoms": "Si2–O11", "group": "OH", "length_ang": 1.697, "bond_order": 0.7, "charge": -0.84, "hydrogen_bonds_accepted": 2}]}], "barrier": {"range_over_the_methods_kJ_per_mol": 20.2, "that_range_as_percent_of_ωB97M-V's_barrier": 32, "by_ωB97M-V_it_runs": "from the separate reactants to saddle 1", "its_parts_by_ωB97M-V_kJ_per_mol": {"energy_in_a_vacuum": 27.1, "the_continuum": -28.3, "zero_point_energy": 3.5, "thermal_enthalpy": -3.0, "minus_T_times_entropy": 63.4}, "the_same_rise_by_the_structures'_B3LYP-D4_kJ_per_mol": 74.5}, "rates": [{"celsius": 25, "barrier_by_ωB97M-V_kJ_per_mol": 62.8, "log10_of_the_rate_per_second_with_1_mol_per_L_of_etchant": {"ωB97M-V": 1.8, "PBE0-D3(BJ)": 1.5, "r²SCAN-D4": 2.1, "LC-ωPBE-D3(BJ)": 2.3, "ωB97M-V in C-PCM": -1.2}, "log10_of_the_dilute_rate_constant_from_the_separate_reactants_by_ωB97M-V_L_per_mol_s": 1.8}, {"celsius": 80, "barrier_by_ωB97M-V_kJ_per_mol": 74.6, "log10_of_the_rate_per_second_with_1_mol_per_L_of_etchant": {"ωB97M-V": 1.8, "PBE0-D3(BJ)": 1.6, "r²SCAN-D4": 2.1, "LC-ωPBE-D3(BJ)": 2.3, "ωB97M-V in C-PCM": -0.7}}, {"celsius": 160, "barrier_by_ωB97M-V_kJ_per_mol": 91.7, "log10_of_the_rate_per_second_with_1_mol_per_L_of_etchant": {"ωB97M-V": 1.9, "PBE0-D3(BJ)": 1.7, "r²SCAN-D4": 2.1, "LC-ωPBE-D3(BJ)": 2.2, "ωB97M-V in C-PCM": -0.2}}], "another_path": {"mechanism": "associative: the centre takes a new group, and the bond breaks afterwards", "points": ["the reactants' complex", {"point": "held point 1", "what": "No lower saddle was found for this part, in which Si2–O7 forms. In its place this is the structure relaxed with Si2–O7 held apart, from which DFT falls to the bonded side when it's let go.", "force_left_on_that_bond_eV_per_ang": 0.1, "free_energy_at_25_C_kJ_per_mol": {"ωB97M-V": 49.9, "PBE0-D3(BJ)": 58.2, "r²SCAN-D4": 56.8, "LC-ωPBE-D3(BJ)": 52.3, "ωB97M-V in C-PCM": 61.4}, "energy_without_thermal_terms_by_ωB97M-V_kJ_per_mol": -20.3, "centre": "Si2", "centre's_charge": 0.51, "centre's_neighbours": [{"atoms": "Si2–F5", "group": "F, which leaves", "length_ang": 1.68, "bond_order": 0.56, "charge": -0.58, "hydrogen_bonds_accepted": 1}, {"atoms": "Si2–Si1", "group": "SiH₃", "length_ang": 2.359, "bond_order": 0.97, "charge": 0.39, "angle_from_the_leaving_atom": 104}, {"atoms": "Si2–Si3", "group": "SiH₃", "length_ang": 2.355, "bond_order": 0.97, "charge": 0.4, "angle_from_the_leaving_atom": 104}, {"atoms": "Si2–Si4", "group": "SiH₃", "length_ang": 2.356, "bond_order": 0.97, "charge": 0.39, "angle_from_the_leaving_atom": 102}, {"atoms": "Si2–O7", "group": "OH₂", "length_ang": 3.367, "bond_order": 0, "charge": -0.83, "hydrogen_bonds_accepted": 0, "angle_from_the_leaving_atom": 170}]}, {"point": "intermediate 1", "what": "an adduct", "molecules": "Si₄H₁₁OF + H₃O⁺ + 5 H₂O", "free_energy_at_25_C_kJ_per_mol": {"PBE0-D3(BJ)": 50.8, "r²SCAN-D4": 49.5, "LC-ωPBE-D3(BJ)": 43.8, "ωB97M-V in C-PCM": 50.9}, "energy_without_thermal_terms_by_ωB97M-V_kJ_per_mol": -29.6, "centre": "Si2", "centre's_charge": 0.5, "centre's_neighbours": [{"atoms": "Si2–F5", "group": "F, which leaves", "length_ang": 1.744, "bond_order": 0.46, "charge": -0.61, "hydrogen_bonds_accepted": 1}, {"atoms": "Si2–Si1", "group": "SiH₃", "length_ang": 2.348, "bond_order": 0.97, "charge": 0.39, "angle_from_the_leaving_atom": 99}, {"atoms": "Si2–Si3", "group": "SiH₃", "length_ang": 2.351, "bond_order": 0.97, "charge": 0.4, "angle_from_the_leaving_atom": 95}, {"atoms": "Si2–Si4", "group": "SiH₃", "length_ang": 2.352, "bond_order": 0.97, "charge": 0.39, "angle_from_the_leaving_atom": 94}, {"atoms": "Si2–O7", "group": "OH₂", "length_ang": 2.322, "bond_order": 0.21, "charge": -0.76, "hydrogen_bonds_accepted": 0, "angle_from_the_leaving_atom": 179}]}, {"point": "saddle 2", "what": "Between the two ends of its descents, Si2–F5 breaks and H36 moves from O11 to F5.", "unstable_mode_per_cm": "152i", "that_mode_mostly_changes": ["Si2–F5", "F5–H36", "O11–H36"], "free_energy_at_25_C_kJ_per_mol": {"ωB97M-V": 70.3, "PBE0-D3(BJ)": 72.9, "r²SCAN-D4": 68.9, "LC-ωPBE-D3(BJ)": 68.5, "ωB97M-V in C-PCM": 81.3}, "energy_without_thermal_terms_by_ωB97M-V_kJ_per_mol": -2.7, "centre": "Si2", "centre's_charge": 0.42, "centre's_neighbours": [{"atoms": "Si2–F5", "group": "F, which leaves", "length_ang": 2.348, "bond_order": 0.14, "charge": -0.6, "hydrogen_bonds_accepted": 1}, {"atoms": "Si2–Si1", "group": "SiH₃", "length_ang": 2.346, "bond_order": 0.98, "charge": 0.42, "angle_from_the_leaving_atom": 80}, {"atoms": "Si2–Si3", "group": "SiH₃", "length_ang": 2.344, "bond_order": 0.98, "charge": 0.43, "angle_from_the_leaving_atom": 79}, {"atoms": "Si2–Si4", "group": "SiH₃", "length_ang": 2.349, "bond_order": 0.97, "charge": 0.4, "angle_from_the_leaving_atom": 80}, {"atoms": "Si2–O7", "group": "OH₂", "length_ang": 1.822, "bond_order": 0.52, "charge": -0.72, "hydrogen_bonds_accepted": 0, "angle_from_the_leaving_atom": 178}], "other_changing_bonds": [{"atoms": "F5–H36", "length_ang": 1.17, "bond_order": 0.38}, {"atoms": "O11–H36", "length_ang": 1.178, "bond_order": 0.45}]}, "the products' complex"], "barrier_at_25_C_kJ_per_mol": {"ωB97M-V": 70.3, "PBE0-D3(BJ)": 72.9, "r²SCAN-D4": 68.9, "LC-ωPBE-D3(BJ)": 68.5, "ωB97M-V in C-PCM": 81.3}}, "net_reaction": {"about": "That bond's reaction with the neutral reagent, between separate molecules in the continuum with no explicit water, each at 1 mol/L but for water, which is pure. Against eight measured equilibria, ωB97M-V's net reactions are 28 kJ/mol (109%) too favourable for the four in which HF replaces a borate's OH, and 6 (47%) off on average for the rest. Against the NBS tables (Wagman et al., J. Phys. Chem. Ref. Data 11, Suppl. 2, 1982), ωB97M-V in SMD hydrates a lone HF 14 kJ/mol (43%) too weakly, and a water 4 kJ/mol (16%) too strongly, which by itself makes the side with HF too high.", "smiles": "F[Si]([SiH3])([SiH3])[SiH3] + O >> F + O[Si]([SiH3])([SiH3])[SiH3]", "free_energy_at_25_C_kJ_per_mol": {"ωB97M-V": 31.5, "PBE0-D3(BJ)": 28.7, "r²SCAN-D4": 32.1, "LC-ωPBE-D3(BJ)": 29.7, "CCSD(T)": 30.8, "ωB97M-V in C-PCM": 28.6}, "energy_without_thermal_terms_by_ωB97M-V_kJ_per_mol": 39.8}, "starts_in_the_search": 8915, "series": ["Si–F, with H or SiH₃ on the centre, in which what changes is the number of SiH₃ groups on the centre", "Si(SiH₃)₃–F with each etchant"], "structures_ang": {"the separate cluster": ["F -0.665 1.652 -1.387", "Si -0.177 0.442 -0.370", "Si -0.262 -1.583 -1.567", "Si 2.020 0.928 0.317", "Si -1.659 0.408 1.457", "H 0.639 -1.534 -2.748", "H 0.185 -2.668 -0.656", "H -1.647 -1.870 -2.024", "H 2.937 0.975 -0.852", "H 2.462 -0.149 1.241", "H 2.073 2.232 1.028", "H -1.228 -0.676 2.378", "H -1.630 1.705 2.182", "H -3.047 0.138 1.001"], "the reactants' complex": ["Si 1.514 2.354 2.195", "Si 0.984 2.936 -0.022", "Si -1.316 2.797 -0.515", "Si 2.358 1.934 -1.651", "F 1.330 4.568 -0.127", "O -1.605 -0.884 1.516", "O 0.035 -3.082 1.289", "O 0.461 0.237 0.130", "O 0.038 -3.360 -1.409", "O 2.320 -1.575 0.872", "O -3.108 -0.802 -0.841", "O -0.675 -0.958 -1.835", "H 2.638 1.384 2.241", "H 0.342 1.752 2.882", "H 1.921 3.569 2.953", "H -1.867 4.166 -0.708", "H -2.063 2.144 0.590", "H -1.551 2.021 -1.760", "H 1.542 1.304 -2.720", "H 3.229 2.965 -2.278", "H 3.231 0.893 -1.049", "H -2.278 -0.852 0.800", "H -3.596 0.012 -1.049", "H -2.044 -0.560 2.317", "H -0.120 -3.788 1.935", "H -0.622 -2.371 1.485", "H -0.247 -0.027 0.768", "H -0.158 -0.439 -1.109", "H -0.605 -4.016 -1.722", "H 0.005 -3.399 -0.418", "H 2.816 -1.945 0.126", "H 1.225 -0.355 0.367", "H -3.716 -1.530 -1.051", "H 1.621 -2.241 1.071", "H -1.641 -0.900 -1.553", "H -0.398 -1.953 -1.720"], "saddle 1": ["Si 0.774 1.915 0.498", "Si 0.892 0.308 -1.211", "Si 2.668 0.556 -2.723", "Si -0.090 -1.826 -1.152", "F 2.286 -0.544 -0.046", "O -4.013 -0.657 -2.636", "O -0.416 1.150 -2.227", "O -2.410 0.334 1.269", "O -2.655 1.158 -1.293", "O 3.025 0.417 3.827", "O 1.883 -1.313 2.281", "O -0.608 -1.176 2.859", "H -0.325 2.897 0.290", "H 2.056 2.674 0.523", "H 0.597 1.310 1.842", "H 3.308 -0.758 -3.007", "H 2.240 1.140 -4.026", "H 3.716 1.449 -2.154", "H -1.356 -1.900 -1.933", "H -0.389 -2.278 0.232", "H 0.852 -2.819 -1.741", "H -4.898 -0.851 -2.287", "H 2.349 -0.640 2.889", "H -3.531 -1.499 -2.577", "H -1.597 1.160 -1.752", "H -0.482 0.869 -3.154", "H -2.495 1.134 1.814", "H -1.004 -2.061 2.876", "H -3.201 0.466 -1.779", "H -2.583 0.855 -0.344", "H 2.894 1.311 3.471", "H -3.222 -0.168 1.450", "H 0.873 -1.257 2.474", "H 3.988 0.307 3.884", "H -1.176 -0.652 2.248", "H 2.047 -1.013 1.314"], "the products' complex": ["Si 3.396 0.226 -1.941", "Si 1.164 -0.496 -1.764", "Si 0.968 -2.791 -2.216", "Si -0.250 0.776 -3.152", "F -3.175 2.420 1.821", "O -1.007 -0.877 3.108", "O -1.701 -1.131 0.631", "O -1.093 1.840 2.816", "O -3.423 0.573 -0.111", "O 0.800 2.160 0.845", "O 0.632 -0.301 -0.164", "O 1.477 -1.482 2.265", "H 3.508 1.657 -1.550", "H 3.853 0.076 -3.347", "H 4.280 -0.578 -1.056", "H 1.427 -3.054 -3.604", "H 1.805 -3.577 -1.271", "H -0.446 -3.230 -2.082", "H -1.669 0.400 -2.907", "H 0.073 0.543 -4.585", "H -0.094 2.225 -2.855", "H -0.070 -1.179 2.958", "H 0.575 2.847 0.196", "H -1.363 -1.393 3.847", "H -2.413 -0.432 0.333", "H -1.587 -1.080 1.640", "H -1.078 0.869 3.006", "H -0.386 1.989 2.141", "H -3.382 1.318 0.535", "H -3.155 0.949 -0.965", "H 1.696 2.381 1.149", "H 0.698 0.623 0.211", "H -0.807 -0.826 0.263", "H -2.252 2.162 2.268", "H 1.693 -2.424 2.189", "H 1.303 -1.183 1.347"], "held point 1": ["Si 0.647 1.629 0.699", "Si 1.509 0.085 -0.862", "Si 2.581 1.181 -2.649", "Si 0.125 -1.721 -1.472", "F 2.753 -0.691 -0.042", "O -0.353 -1.306 3.126", "O -1.147 1.815 -1.998", "O -2.287 -1.427 1.477", "O -0.322 0.970 4.352", "O -3.067 0.504 -0.332", "O 1.973 -2.039 2.306", "O -0.319 0.243 -4.173", "H -0.760 1.357 1.069", "H 0.770 3.015 0.184", "H 1.480 1.522 1.930", "H 2.987 0.221 -3.708", "H 1.703 2.222 -3.234", "H 3.806 1.837 -2.116", "H -1.250 -1.303 -1.826", "H 0.062 -2.650 -0.312", "H 0.733 -2.450 -2.615", "H -1.083 -1.311 2.399", "H 2.623 -1.928 3.018", "H -0.317 -0.398 3.586", "H -1.817 1.318 -1.486", "H -0.938 1.254 -2.775", "H -2.515 -0.725 0.819", "H -1.005 -0.336 -4.540", "H -0.367 0.853 5.315", "H 0.493 1.475 4.198", "H -3.476 1.230 0.166", "H -2.297 -2.263 0.986", "H 0.566 -1.546 2.749", "H -3.791 0.132 -0.861", "H -0.052 0.805 -4.917", "H 2.353 -1.574 1.536"], "intermediate 1": ["Si 0.600 1.692 0.840", "Si 1.221 0.210 -0.872", "Si 2.471 1.166 -2.619", "Si 0.127 -1.823 -1.322", "F 2.584 -0.542 -0.085", "O -0.333 -1.354 3.062", "O -0.598 1.245 -1.878", "O -2.279 -1.300 1.417", "O -0.392 0.813 4.473", "O -2.891 0.609 -0.486", "O 2.047 -1.859 2.248", "O -0.583 0.315 -4.427", "H -0.825 1.547 1.229", "H 0.809 3.090 0.376", "H 1.437 1.483 2.051", "H 2.925 0.111 -3.565", "H 1.729 2.197 -3.387", "H 3.688 1.801 -2.041", "H -1.300 -1.680 -1.702", "H 0.219 -2.723 -0.142", "H 0.838 -2.494 -2.446", "H -1.052 -1.299 2.330", "H 2.679 -1.589 2.932", "H -0.335 -0.493 3.607", "H -1.455 1.020 -1.444", "H -0.684 0.957 -2.821", "H -2.456 -0.606 0.736", "H -1.398 -0.125 -4.714", "H -0.395 0.626 5.426", "H 0.390 1.371 4.328", "H -3.245 1.405 -0.056", "H -2.433 -2.149 0.975", "H 0.605 -1.518 2.682", "H -3.616 0.283 -1.044", "H -0.426 1.002 -5.094", "H 2.326 -1.388 1.434"], "saddle 2": ["Si 0.440 2.084 1.419", "Si 1.033 0.728 -0.400", "Si 2.946 1.418 -1.567", "Si 0.708 -1.598 -0.359", "F 2.727 0.122 1.110", "O -0.236 -1.215 3.650", "O -0.264 1.254 -1.566", "O -2.806 -0.816 -3.099", "O -2.610 0.648 -0.699", "O -0.371 0.117 -3.816", "O 2.300 -0.861 3.199", "O -2.193 -0.755 1.638", "H -0.843 2.784 1.144", "H 1.497 3.109 1.620", "H 0.297 1.303 2.669", "H 3.854 0.265 -1.798", "H 2.573 1.994 -2.887", "H 3.676 2.455 -0.793", "H -0.541 -1.955 -1.083", "H 0.627 -2.136 1.018", "H 1.848 -2.257 -1.052", "H -0.421 -2.127 3.924", "H 1.303 -1.014 3.336", "H -0.858 -1.039 2.908", "H -1.217 1.104 -1.226", "H -0.250 0.850 -2.527", "H -2.830 -1.766 -2.911", "H -2.412 -1.669 1.391", "H -2.497 0.160 0.157", "H -3.232 1.370 -0.520", "H -1.272 -0.288 -3.689", "H -2.838 -0.379 -2.219", "H 2.726 -1.734 3.242", "H -0.451 0.714 -4.577", "H -2.923 -0.484 2.218", "H 2.512 -0.381 2.144"]}, "run_times": ["search by a learned potential (OrbMol-v2) plus a model of solvation (36 atoms): 1,152 s on 32 vCPUs (AMD EPYC).", "convergence of saddles, with the descents to their ends, by B3LYP-D4 in C-PCM water, in PySCF, 5 runs (36 atoms): 499 to 1,723 s each on 16 vCPUs (AMD EPYC, Intel Xeon).", "relaxation of the lowest candidates by B3LYP-D4 in C-PCM water, in PySCF, 4 runs (36 atoms): 103 to 1,658 s each on 16 vCPUs (AMD EPYC, Intel Xeon).", "vibrations by B3LYP-D4 in C-PCM water, in PySCF, 6 runs (36 atoms): 989 to 1,357 s each on 32 vCPUs (AMD EPYC).", "def2-TZVPD single points in PySCF, in four functionals in SMD water, and in ωB97M-V also in C-PCM and a vacuum, 9 runs (36 atoms): 771 to 1,471 s each on 8 vCPUs (AMD EPYC).", "search by a learned potential (OrbMol-v2) plus a model of solvation, 3 runs (14 to 22 atoms): 19 to 898 s each on 16 vCPUs (AMD EPYC).", "relaxation of the lowest candidates by B3LYP-D4 in C-PCM water, in PySCF, 5 runs (2 to 22 atoms): 12 to 239 s each on 4 vCPUs (AMD EPYC).", "vibrations by B3LYP-D4 in C-PCM water, in PySCF, 3 runs (14 to 22 atoms): 125 to 265 s each on 16 vCPUs (AMD EPYC).", "search by a learned potential (OrbMol-v2) plus a model of solvation, 2 runs (2 to 3 atoms): 10 to 11 s each on 4 vCPUs (AMD EPYC).", "vibrations by B3LYP-D4 in C-PCM water, in PySCF, 2 runs (2 to 3 atoms): 7 s each on 4 vCPUs (AMD EPYC).", "def2-TZVPD single points in PySCF, in four functionals in SMD water, and in ωB97M-V also in C-PCM and a vacuum, 5 runs (2 to 22 atoms): 11 to 389 s each on 4 vCPUs (AMD EPYC, Intel Xeon)."]}